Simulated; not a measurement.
{"formula": "KCuTe", "space_group": "P6_3/mmc", "property": "lattice thermal conductivity", "of": {"temperature_K": 600}, "method": {"name": "the phonons' Boltzmann equation with three-phonon, four-phonon and isotope scattering, and wave-like tunnelling between branches, on forces from r²SCAN+rVV10", "program": "The DFT code, phono3py 4.13 and FourPhonon 1.3, with our own scripts for the force constants", "known_error": "In our tests near 300 K, some in PBEsol, crystals that were too anharmonic for this method or had imaginary modes came out at 0.3 to 4 times the measured value."}, "notes": ["Wavevectors q are in the reciprocal axes of the conventional cell.", "The values leave out spin–orbit coupling.", "The remaining notes are on the crystal's structure and ground state.", "r²SCAN+rVV10 puts Cu's and Ag's filled d levels too high, so such a compound's gap is typically 0.6 to 1.1 eV too narrow, and can close.", "With spin–orbit coupling a gap in r²SCAN+rVV10 is usually too narrow, so it needn't be nearer the real one than the gap without."], "caution": "Some of these results are doubtful; see the notes after them.", "values": {"conductivity_W_per_m_K": null}, "structure": {"cell": {"a": 4.424, "c": 9.887}, "sites": [["K", "2a", 0, 0, 0], ["Cu", "2c", "1/3", "2/3", 0.25], ["Te", "2d", "1/3", "2/3", 0.75]], "relaxed_in": "r²SCAN+rVV10", "starting_structure": "a measured one from the Crystallography Open Database"}, "ground_state": {"method": "r²SCAN+rVV10", "program": "dft", "energy_above_hull_meV_per_atom": 2, "magnetic_order": "none"}, "notes_on_the_results": {"notes": ["The conductivity isn't settled, since in displacements as large as thermal motion's at 600 K the cubic forces are 36.2% of the harmonic ones, and we trust force constants of the lattice at rest only up to 30%. Its phonons' widths are on average 5.4% of their frequencies. The fitted force constants give no imaginary phonon.", "The solution itself came to 1.41 W/(m K), as a mean over directions. That and the figures below may be far off, and count as no values. In our tests, crystals that were too anharmonic mostly came out at 0.4 to 0.9 times their measured conductivities, but CuI at 4 times. The force constants were fitted to the forces in 92 randomly displaced supercells, with Born charges found by perturbation theory with r²SCAN.", "By direction, the solution came to 1.81 W/(m K) in the plane of a and b, and 0.60 along c.", "The heat capacity is 1.47 MJ/(m³ K). In displacements as large as classical thermal motion's, the cubic forces are 36% of the harmonic ones. The strongest bonds set that figure, which says little of a loosely held atom. Over all the modes, most of which carry little heat, the phonons' widths are on average 5.4% of their frequencies, and would be 2.9% without four-phonon scattering. Four-phonon collisions make 22% of the scattering of those that carry the heat.", "Half of the heat is carried by phonons below 47 cm⁻¹, and nine tenths below 96, in a spectrum that reaches 194. Half is carried by free paths of over 11 nm, in modes that hold 1.5% of the heat capacity. Half is carried by phonons that are faster than 2.2 km/s, and half by those that live longer than 4.5 ps. These medians follow whichever modes still carry the heat, so more scattering can raise them. Those figures are of the mean over directions. In the worst one, half of the heat is carried by modes that hold 0.38% of the heat capacity, and the carriers' velocities have a median component that way of 1.5 km/s, and their lifetimes a median of 6.3 ps. In the best, those are 0.99%, 1.9 km/s and 4.4 ps.", "By frequency, in steps of 20 cm⁻¹ from zero, the shares of the heat are 13, 26, 25, 22, 5 and 5%, with 4% above 120. By branch, counted from the lowest at each wavevector, the first 6 carry 10, 22, 29, 8, 16 and 6%, and the other 12 together 11%.", "These are the 8 modes with the largest shares of the heat on this mesh of 2,023 wavevectors, each with its number of equivalent wavevectors, its frequency, speed and lifetime, and their joint share: branch 3 at q = (1/17, 0, 0), ×6, 23 cm⁻¹, 4.5 km/s, 36 ps, 7.2%; branch 2 at q = (1/17, 0, 0), ×6, 13 cm⁻¹, 2.5 km/s, 90 ps, 5.4%; branch 3 at q = (1/17, 0, 1/7), ×12, 26 cm⁻¹, 4.0 km/s, 10 ps, 3.0%; branch 3 at q = (0, 0, 1/7), ×2, 14 cm⁻¹, 2.8 km/s, 85 ps, 2.4%; branch 5 at q = (2/17, 1/17, 1/7), ×24, 60 cm⁻¹, 3.8 km/s, 5.5 ps, 1.9%; branch 1 at q = (1/17, 0, 1/7), ×12, 15 cm⁻¹, 2.1 km/s, 26 ps, 1.9%; branch 3 at q = (1/17, 1/17, 1/7), ×12, 41 cm⁻¹, 3.9 km/s, 8.8 ps, 1.9%; branch 3 at q = (1/17, 1/17, 0), ×6, 39 cm⁻¹, 4.1 km/s, 15 ps, 1.8%. The modes nearest Γ also stand for the longer waves that the mesh misses, so their shares, and those of the lowest frequencies, depend on the mesh. The four-phonon rates are sampled at random, so the lifetime and share of a mode that is scattered mostly that way can be far off.", "It would be 31% higher without four-phonon scattering, 1% higher with one isotope of each element, and 1% lower by relaxation times, which treat every collision as resisting the flow. Tunnelling between modes gives 6% of it, or 0.08 W/(m K), which is left out of the shares of the heat above. Our own correction for the longest sound waves, which phono3py's mesh samples poorly, gives 9% of the conductivity. In grains of 100 nm, whose walls scatter every phonon, it is 1.12 W/(m K), or 79% as much. That includes 0.08 W/(m K) of tunnelling, which was calculated again with the walls' scattering added to the modes' widths. Of the heat in those grains, tunnelling aside, half is carried below 56 cm⁻¹ and nine tenths below 105, and the lowest three branches carry 52%. With tunnelling, the conductivity within such a grain is 1.45 W/(m K) along a, 1.45 along b and 0.45 along c. Tunnelling isn't calculated again for the mean values without four-phonon scattering and with one isotope of each element, but is held at 0.08 W/(m K).", "By the fitted force constants, the lowest optical mode at Γ is 45 cm⁻¹, moving the atoms mostly perpendicular to c, with 65% of its kinetic energy on Te and 35% on Cu; and the lowest mode of the waves that double the cell, at A, is 30 cm⁻¹, moving the atoms mostly perpendicular to c, with 59% of its kinetic energy on Te, 30% on Cu and 11% on K. Under 40 cm⁻¹ the fit can be off by tens of cm⁻¹, and can hide a weak instability. A mode can be low because its atoms are heavy, so these shares needn't show which atom is held most loosely.", "At 600 K its phonons are strongly damped. Heat then also shifts their frequencies, which is left out, and can change the value by a third or more.", "A separate calculation of its harmonic spectrum, by frozen waves, found no imaginary mode at its own wavevectors."]}, "run_times": {"this_property": ["Drawing of randomly displaced supercells: 1 s on 4 vCPUs (AMD EPYC).", "r²SCAN+rVV10 single point, 78 runs: from 7 s (24 atoms, 12 k-points) to 30 s (30 atoms, 36 k-points) on 16 vCPUs (AMD EPYC), summing to 14 min.", "r²SCAN+rVV10 single point, 18 runs: from 16 s (24 atoms, 2×2×2 k-mesh) to 20 s (18 atoms, 18 k-points) on 4 vCPUs (AMD EPYC), summing to 5.3 min.", "r²SCAN DFPT permittivity and Born charges with their ground state (6 atoms, 196 k-points, 1,014-point k-mesh for the density and further k-points of its own for the field's response): 56 s on 16 vCPUs (AMD EPYC).", "phono3py and FourPhonon, phonon Boltzmann transport with three-phonon scattering and randomly sampled four-phonon processes, after a fit of force constants to given forces (6 atoms, 2,023 three-phonon q-points): 2.3 min on 16 vCPUs (Intel Xeon).", "Together these used 4.9 vCPU-hours."]}}